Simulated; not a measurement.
{"formula": "GeOF2", "space_group": "Pnna", "property": "electric field gradients and quadrupole couplings", "method": {"name": "r²SCAN+rVV10", "program": "dft", "known_error": "In our tests on 74 crystals, 83 quadrupole couplings of various elements lay typically 10% from the measured ones, and within 25% four times in five, though small ones can be far off."}, "notes": ["The gradients are for atoms at rest. Vzz is the tensor's principal value of largest size. A coupling is the size of eQVzz/h, for the isotope's tabulated quadrupole moment Q (Stone, IAEA, INDC(NDS)-0833, 2021).", "The remaining notes are on the crystal's structure and ground state.", "The gap of a halide in r²SCAN+rVV10 is typically 25 to 35% too narrow, by our tests."], "caution": "Some of these results are doubtful; see the notes after them.", "values": {"sites": {"Ge": {"Vzz_1e21_V_per_m2": -3.82, "asymmetry": 0.96, "isotope": "73Ge", "quadrupole_coupling_size_MHz": 18.1, "highest_NQR_line_MHz": 2.78}, "O": {"Vzz_1e21_V_per_m2": 11.9, "asymmetry": 0.87, "Vzz_axis": "at 30° to its shortest bond (to Ge)", "isotope": "17O", "quadrupole_coupling_size_MHz": 7.36, "highest_NQR_line_MHz": 1.99}, "F": {"Vzz_1e21_V_per_m2": 17.3, "asymmetry": 0.06}}}, "structure": {"cell": {"a": 4.256, "b": 4.55, "c": 11.732}, "sites": [["Ge", "4c", 0.25, 0, 0.1655], ["O", "4d", 0.0433, 0.25, 0.25], ["F", "8e", -0.0048, 0.6994, 0.4148]], "relaxed_in": "r²SCAN+rVV10", "starting_structure": "a calculated one from the Alexandria database"}, "ground_state": {"method": "r²SCAN+rVV10", "program": "dft", "energy_above_hull_meV_per_atom": 91, "magnetic_order": "none"}, "notes_on_the_results": {"notes": ["By Löwdin's projections, O's p orbital along the axis of Vzz holds 1.49 electrons, and the two across it 1.78 each on average. These counts move charge from anions to cations, so they compare only between sites with like neighbours, and to about 0.03 electron. In our tests such counts followed large changes of a gradient, but not always those of about 10%.", "Where the asymmetry is near 1, Vzz's sign and axis say little.", "The remaining notes are on the crystal's structure and ground state.", "Another structure of this formula, one from our own calculations in space group P2_1/c, whose strongest bonds, judged by their lengths, form layers, lies 82 meV per atom below the crystal."]}, "run_times": {"this_property": ["r²SCAN+rVV10 single point with electric field gradients (16 atoms, 160 k-points): 13 s on 4 vCPUs (AMD EPYC).", "r²SCAN+rVV10 single point (16 atoms, 160 k-points): 20 s on 4 vCPUs (AMD EPYC).", "Together these used 2.2 vCPU-minutes."]}}